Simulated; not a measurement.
{"formula": "Ca2Mg2GeSi", "space_group": "P-6m2", "property": "plasma frequency and Fermi velocity", "method": {"name": "r²SCAN", "program": "The DFT code and BoltzTraP2 26.3.1", "known_error": "In our tests on 28 metals, its plasma frequencies missed the measured ones by 13% in the median and were mostly too high, most of all in the magnets Fe and FeSn, at 1.7 and 2.6 times the measured."}, "notes": ["BoltzTraP2 interpolated the bands from 120 irreducible k-points. The sums over the Fermi surface are at 300 K, without spin–orbit coupling. The plasma frequency is Drude's, unscreened. All electrons are taken to have one mean free path λ, which isn't calculated. Correlations that make electrons heavier are left out."], "structure": {"cell": {"a": 4.59, "c": 7.608}, "sites": [["Ca", "2g", 0, 0, 0.2491], ["Mg", "1c", "1/3", "2/3", 0], ["Mg", "1f", "2/3", "1/3", 0.5], ["Ge", "1d", "1/3", "2/3", 0.5], ["Si", "1e", "2/3", "1/3", 0]], "relaxed_in": "r²SCAN", "starting_structure": "a calculated one from the Open Quantum Materials Database"}, "values": {"plasma_frequency_eV": 2.02, "rms_fermi_velocity_1e5_m_per_s": 6.02, "resistivity_times_mean_free_path_1e-16_ohm_m2": 76.3, "lowest_plasma_frequency_eV": 1.91, "highest_plasma_frequency_eV": 2.22, "resistivity_times_mean_free_path_along_best_axis_1e-16_ohm_m2": 72.2, "resistivity_times_mean_free_path_along_worst_axis_1e-16_ohm_m2": 78.5}, "ground_state": {"method": "r²SCAN", "program": "dft", "energy_above_hull_meV_per_atom": 96, "magnetic_order": "none"}, "notes_on_the_results": {"notes": ["The plasma frequency is 1.91 eV in the ab plane and 2.22 along c, with a root mean square of 2.02. On their own k-mesh, these sums have 0.10 states per eV and atom at the Fermi level.", "The resistivity times λ is 78.5 × 10⁻¹⁶ Ω m² in the ab plane and 72.2 along c, with a harmonic mean of 76.3."]}, "run_times": {"this_property": ["r²SCAN single point with band energies, 2 runs (6 atoms, 405 k-points): 18 s (bands at 56 k-points) and 24 s (bands at 120 k-points) on 4 vCPUs (Intel Xeon).", "r²SCAN single point with band energies (6 atoms, 405 k-points, bands at 320 k-points): 15 s on 16 vCPUs (Intel Xeon).", "BoltzTraP2, band interpolation and Boltzmann transport, 2 runs (6 atoms, 4 bands): 5 s (56 irreducible k-points) and 9 s (120 irreducible k-points) on 4 vCPUs.", "Together these used 7.7 vCPU-minutes."]}}